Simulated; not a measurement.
{"material": "amorphous Hf₉₀Y₁₀ oxide", "family": "amorphous high-κ oxides", "design": {"base": "Hf", "second": "Y", "second_percent": 10, "third": null, "third_percent": 0, "fourth": null, "fourth_percent": 0, "nitrogen": 0}, "nominal_atomic_percent": {"Hf": 30.51, "O": 66.1, "Y": 3.39}, "method": "One cell of this glass, which learned potentials quenched from the melt and DFT then relaxed. One cell's values scatter about the glass's. Springs kept the hot anions from pairing. So fast a quench leaves more disorder than a real glass has, and the composition may really crystallise or unmix. VASP then calculated the cells in r²SCAN+rVV10 at one k-point, without spin. A cell counts as relaxed if no force is over 0.15 eV/Å. A learned potential proposes how the ions follow a strain or a field, and directions in which it slides are pinned. That can leave one cell's modulus a fifth too high. The moduli are Voigt's averages, an upper bound. Neighbours are counted within 1.32 times the cation's usual distance to its three nearest anions, and their means are over the cations. The mean bond length averages each kind of bond's median. The formation energy is from the elements' crystals and molecules, whose runs had their own cutoff and k-meshes, with no correction. The electrons' responses are plain r²SCAN's. The spectrum is of independent electrons on a finer mesh, with the empty bands raised by HSE06's shift. Tauc's line is fitted where α is 30,000 to 200,000 per cm, and no gap is given where it ends well below the cells' lowest transitions. The index is at 633 nm, from ε∞ in a finite field, with that spectrum's dispersion.", "check_against_measurements": {"summary": "Against measurements on dense films and bulk glasses of oxides and oxynitrides, this method's mean error, and its root-mean-square error in a change, were: density 1% low and 5% (45 cases); Young's modulus 18% low and 21% (29 cases); index 1% high and 3% (34 cases); dielectric constant κ 3% low and 37% (76 cases); Tauc gap 13% low and 23% (31 cases, and 1 with no value). Over amorphous materials of all sorts, they were 1% high and 2% for 50 bond lengths, and 1% high and 13% for 53 coordination numbers. No formation energy or thermal conductivity was compared.", "properties": {"density": {"bar": "met", "least_change_taken_as_resolved": "12%"}, "Young's modulus": {"bar": "missed, with an error in a change of 21% (23% among films), against a bar of 11% and 64% for predicting no change", "least_change_taken_as_resolved": "26%"}, "refractive index": {"bar": "missed, with an error in a change of 4.1% among films, against a bar of 3.5% and 19% for predicting no change", "least_change_taken_as_resolved": "7%"}, "dielectric constant κ": {"bar": "missed, with an error in a change of 37% (45% among films), against a bar of 15% and 90% for predicting no change", "least_change_taken_as_resolved": "57%"}, "Tauc gap": {"bar": "missed, with an error in a change of 23%, against a bar of 9% and 39% for predicting no change", "least_change_taken_as_resolved": "26%"}, "mean bond length": {"bar": "missed, with an error in a change of 2.7% among films, against a bar of 2% and 22% for predicting no change", "least_change_taken_as_resolved": "4%"}, "mean coordination number": {"bar": "missed, with an error in a change of 13% (15% among films), against a bar of 10% and 69% for predicting no change", "least_change_taken_as_resolved": "17%"}}}, "atoms_in_the_cell": {"Hf": 30, "O": 66, "Y": 4}, "density_g_per_cm3": 9.021, "youngs_modulus_gpa": 152.398, "mean_coordination": 6.559, "mean_bond_length_angstrom": 2.134, "formation_energy_ev_per_atom": -3.742, "static_dielectric_constant": 17.888, "refractive_index": 2.082, "tauc_gap_ev": 5.399, "bulk_modulus_gpa": 131.579, "shear_modulus_gpa": 58.302, "electronic_dielectric_constant": 4.21, "hse06_gap_between_levels_at_gamma_ev": 5.312, "failures": [], "structure_from_the_learned_potential": {"cubic_cell_side_angstrom": 10.838, "positions_angstrom": {"Hf": [[8.774, 7.17, 9.53], [0.723, 3.448, 5.752], [9.773, 7.306, 2.582], [6.603, 1.849, 7.937], [6.35, 5.552, 7.203], [4.674, 8.691, 4.727], [1.618, 4.515, 0.232], [10.077, 6.434, 5.72], [3.934, 1.827, 10.742], [2.867, 7.194, 2.145], [6.152, 7.228, 1.363], [7.02, 6.218, 4.204], [3.115, 9.655, 9.323], [5.935, 0.95, 4.946], [7.024, 8.969, 7.15], [3.449, 5.466, 5.245], [1.043, 6.451, 8.338], [6.18, 0.344, 1.828], [8.45, 3.457, 5.587], [9.451, 4.129, 8.875], [6.511, 9.6, 10.087], [6.636, 3.95, 10.625], [10.24, 9.627, 7.568], [1.032, 1.508, 1.484], [3.119, 0.306, 3.538], [0.929, 1.253, 8.9], [9.029, 1.615, 0.086], [9.557, 3.686, 2.654], [1.514, 8.746, 5.103], [0.181, 9.121, 0.269]], "O": [[7.813, 4.113, 3.732], [7.757, 6.793, 2.417], [6.373, 9.239, 1.354], [1.221, 5.371, 6.529], [1.54, 6.412, 0.972], [10.415, 2.676, 9.849], [5.666, 2.28, 1.145], [10.011, 2.354, 4.591], [5.276, 7.386, 3.275], [4.478, 1.872, 3.826], [7.623, 0.25, 0.303], [2.702, 8.935, 3.204], [6.003, 5.097, 1.313], [3.132, 10.14, 5.318], [4.955, 8.765, 8.93], [3.032, 0.958, 1.592], [9.744, 6.119, 7.829], [3.148, 0.894, 9.019], [4.202, 7.2, 0.699], [5.055, 1.957, 6.622], [6.088, 7.438, 5.76], [0.186, 10.17, 5.567], [0.531, 7.292, 4.062], [0.787, 3.432, 1.858], [10.696, 8.151, 9.213], [5.813, 5.157, 9.169], [8.835, 7.385, 4.447], [5.046, 10.302, 3.384], [5.383, 4.969, 4.689], [7.279, 7.103, 7.957], [4.891, 10.794, 10.768], [8.031, 5.526, 5.869], [1.469, 2.45, 7.392], [6.605, 10.753, 8.297], [3.514, 3.84, 0.765], [0.483, 7.857, 6.68], [1.182, 0.811, 3.407], [2.713, 3.595, 5.366], [9.972, 0.621, 8.195], [10.285, 4.722, 4.682], [8.325, 3.269, 1.036], [2.558, 7.746, 8.629], [9.84, 1.533, 2.017], [9.92, 3.501, 7.013], [8.351, 9.132, 8.927], [2.155, 9.203, 0.188], [8.199, 5.215, 9.996], [3.182, 5.525, 3.201], [7.872, 2.577, 9.465], [3.183, 7.474, 5.467], [0.113, 5.227, 9.769], [5.209, 2.675, 9.308], [5.823, 10.002, 5.819], [7.366, 0.73, 3.419], [1.345, 10.148, 8.358], [0.019, 0.296, 0.003], [8.667, 9.375, 6.282], [7.557, 1.644, 5.978], [7.281, 3.774, 7.349], [6.87, 7.573, 10.385], [10.026, 5.449, 2.061], [2.544, 5.052, 9.221], [1.875, 2.331, 10.527], [4.307, 5.3, 7.101], [10.522, 9.305, 2.266], [9.513, 7.726, 0.543]], "Y": [[9.81, 0.224, 3.933], [4.707, 3.846, 2.615], [4.2, 6.549, 9.43], [3.535, 3.173, 7.636]]}}, "structure_relaxed_by_dft": {"cubic_cell_side_angstrom": 10.759, "positions_angstrom": {"Hf": [[8.759, 7.052, 9.5], [0.729, 3.482, 5.643], [9.738, 7.146, 2.395], [6.724, 1.83, 7.843], [6.219, 5.518, 7.21], [4.668, 8.568, 4.729], [1.074, 4.417, 0.224], [9.741, 6.765, 5.639], [4.022, 1.57, 10.541], [2.758, 7.14, 2.053], [6.123, 7.194, 1.328], [6.922, 5.982, 4.008], [3.203, 9.45, 9.146], [6.055, 0.91, 4.887], [6.896, 8.747, 7.169], [3.262, 5.48, 5.387], [1.01, 6.392, 8.236], [6.168, 0.365, 1.826], [8.467, 3.55, 5.548], [9.328, 4.136, 8.742], [6.589, 9.51, 10.003], [6.581, 3.878, 10.619], [10.184, 9.531, 7.603], [1.165, 1.38, 1.489], [3.22, 0.324, 3.585], [1.039, 1.214, 8.834], [9.091, 1.542, 10.733], [9.52, 3.559, 2.591], [1.501, 8.771, 5.108], [0.241, 8.995, 0.357]], "O": [[7.794, 4.013, 3.661], [7.728, 6.305, 2.139], [6.476, 9.201, 1.369], [1.43, 5.296, 6.455], [0.966, 7.347, 1.305], [10.518, 2.924, 9.893], [5.506, 2.321, 1.069], [10.021, 2.442, 4.43], [5.435, 7.347, 3.294], [4.619, 1.866, 3.79], [7.54, 0.369, 0.244], [2.823, 8.805, 3.279], [5.573, 5.039, 1.21], [3.181, 10.134, 5.361], [5.138, 8.786, 8.63], [3.205, 1.087, 1.667], [9.69, 6.002, 7.666], [3.205, 0.841, 8.789], [4.169, 7.461, 0.69], [5.17, 1.833, 6.516], [5.841, 7.275, 5.916], [0.048, 10.122, 5.605], [0.343, 7.425, 4.111], [0.943, 3.26, 1.989], [10.66, 8.131, 9.177], [5.701, 5.073, 9.18], [8.554, 7.346, 4.107], [5.082, 10.206, 3.364], [5.224, 4.863, 4.523], [7.273, 6.934, 7.992], [4.855, 10.551, 10.642], [7.844, 5.56, 5.767], [1.459, 2.322, 7.224], [6.734, 10.687, 8.176], [2.788, 5.167, 0.905], [0.557, 7.82, 6.686], [1.243, 0.589, 3.359], [2.687, 3.486, 5.091], [9.895, 0.62, 8.398], [10.121, 4.861, 4.779], [8.258, 3.161, 1.02], [2.623, 7.507, 8.778], [9.849, 1.533, 1.931], [9.913, 3.371, 6.977], [8.33, 9.044, 8.881], [2.211, 9.488, 0.081], [8.089, 5.137, 9.962], [2.997, 5.697, 3.392], [7.949, 2.575, 9.352], [3.116, 7.501, 5.594], [10.597, 5.574, 9.807], [5.248, 2.576, 9.204], [6.017, 9.83, 5.664], [7.435, 0.729, 3.328], [1.407, 10.055, 8.166], [0.136, 0.349, 10.744], [8.756, 8.586, 6.394], [7.667, 1.647, 5.914], [7.333, 3.814, 7.323], [6.849, 7.515, 10.305], [10.257, 5.235, 1.77], [2.12, 4.805, 9.12], [2.072, 2.355, 10.503], [4.228, 5.002, 7.1], [10.235, 9.361, 2.257], [9.27, 7.816, 0.544]], "Y": [[9.736, 0.18, 3.791], [4.274, 3.905, 2.719], [3.873, 5.971, 9.801], [3.553, 2.881, 7.418]]}}, "run_times": ["melt and quench on the learned potential PET-MAD-S 1.6, 3 runs (100 atoms): 3,846 to 5,684 s each on 4 vCPUs (Intel Xeon).", "r²SCAN+rVV10 relaxation in VASP, 6 runs (98 to 103 atoms): 281 to 1,684 s each on 16 vCPUs (AMD EPYC, Intel Xeon).", "r²SCAN response to a field in VASP, 4 runs (98 to 100 atoms): 1,065 to 2,289 s each on 16 vCPUs (AMD EPYC, Intel Xeon).", "r²SCAN+rVV10 force constants in VASP, 4 runs (98 to 100 atoms): 751 to 859 s each on 16 vCPUs (AMD EPYC).", "r²SCAN+rVV10 elastic constants in VASP, 6 runs (98 to 103 atoms): 814 to 1,845 s each on 16 vCPUs (AMD EPYC, Intel Xeon).", "HSE06 levels in VASP, 4 runs (98 to 100 atoms): 239 to 394 s each on 16 vCPUs (AMD EPYC, Intel Xeon).", "r²SCAN optical spectrum in VASP, 4 runs (98 to 100 atoms): 603 to 820 s each on 16 vCPUs (AMD EPYC, Intel Xeon).", "melt and quench on the learned potential PET-MAD-S 1.6 (with VASP's single points, to correct its pressure), 3 runs (98 to 103 atoms): 5,080 to 7,227 s each on 4 vCPUs (AMD EPYC)."]}